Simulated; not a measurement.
{"formula": "Zr4TiZn5", "space_group": "P4/mmm", "property": "magnetic ground state among collinear orders", "method": {"name": "r²SCAN", "program": "dft", "known_error": "On metals with no moment on V to Ni or in an f shell in our tests, it told rightly whether a magnet has a net moment or is an antiferromagnet in 4 of 7, gave moments to 7 of 18 that have no magnetic order, and made weak magnets' moments several times too large. Its competing phases and elements may have used any of our builds. Put on one zero, their energies agreed within 0.13 meV per atom in nine of ten, but about one magnetic run in fifty ended in another state."}, "notes": ["The moments are spins alone, and a site's is that within a sphere whose radius is about 0.4 of its atom's shortest bond."], "caution": "Some of these results are doubtful; see the notes after them.", "values": {"magnetic_order": "antiferromagnetic", "kind_of_order_is_decided_in_this_method": false, "net_moment_μB_per_formula_unit": 0.0, "site_moments_μB": {"Ti": [0.39, -0.39]}, "list_of_orders": [{"order": "the ground state's order (spins opposed in half of the Ti–Ti pairs at 3.28 Å and all at 16.50 Å)", "energy_meV_per_magnetic_atom": -2.0}, {"order": "spins opposed in half of the Ti–Ti pairs at 3.28 Å and none at 16.50 Å", "energy_meV_per_magnetic_atom": -1.8}, {"order": "no moments", "energy_meV_per_magnetic_atom": 0}]}, "structure": {"cell": {"a": 3.282, "c": 16.464}, "sites": [["Zr", "2g", 0, 0, 0.1923], ["Zr", "2g", 0, 0, 0.3974], ["Ti", "1a", 0, 0, 0], ["Zn", "1d", 0.5, 0.5, 0.5], ["Zn", "2h", 0.5, 0.5, 0.0869], ["Zn", "2h", 0.5, 0.5, 0.2948]], "relaxed_in": "r²SCAN", "starting_structure": "a calculated one from the Alexandria database"}, "ground_state": {"method": "r²SCAN", "program": "dft", "energy_above_hull_meV_per_atom": 11}, "notes_on_the_results": {"notes": ["By their coarse meshes of k-points, the list's energies can be several meV off.", "The magnetic order is undecided, since the lowest states are too close to rank with confidence. The values are for one of them. Spins are opposed in half of the Ti–Ti pairs at 3.28 Å and in all at 4.64 Å. The spins form alternating (101) layers, 3.2 Å apart. Only some starts reach its moments, and DFT often gives such a metal moments that the real one lacks, so this one's may not be real.", "This is the lowest state found from nine collinear starts. The list's distances and energies, per Ti, are from rougher runs with fewer k-points, on the structure relaxed from parallel spins. With the two compared states relaxed and with the full k-points, this state lies 2.1 meV per Ti below the state without moments."]}}